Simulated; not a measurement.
{"material": "ZrO2 with Ta on 12.5% of the cation sites and N on 6.25% of the anion sites, stress-free", "series": ["Fluorite oxides with 4 Ta on cation sites and 4 N on anion sites, in a cell of 32 formula units, stress-free: the host changes", "ZrO2 with 4 X on cation sites and 4 N on anion sites, in a cell of 32 formula units, stress-free: the element X changes", "ZrO2 with n Ta on cation sites and n N on anion sites, in a cell of 32 formula units, stress-free: the number n changes"], "method": "Plane-wave PAW DFT in our DFT code, with static nuclei, in a neutral periodic cell of 32 formula units, Zr28Ta4O60N4. Structures were searched with the learned potential PET-MAD, which also proposed the steps, and relaxed on r²SCAN+rVV10's forces at the k-point (¼, ¼, ¼). Values in r²SCAN, PBEsol and LDA are each relaxed again in that functional, on its own lattice, and HSE06's are single points on the r²SCAN+rVV10 structures. Energies, gaps and charges are taken on four k-points that include Γ, after a search for lower electronic states, which also tries spin in the main method, and in the others if the gap is narrow. A gap is between the last filled and the first empty level there, a defect's included. The smooth cutoff is centred at 570 eV, or 510 eV in HSE06. The cell's edges are free and its angles held. The polar phase's long axis is a, its polar and spacer layers alternate along b, and its polar axis is c. Space groups are those of the pure oxides. The starting state was tested for a plateau by relaxing its atoms further, towards 0.001 eV/Å, and then its cell if they moved, and any fall of over 0.5 meV per formula unit was kept. The reversed states and any minimum on a route weren't tested so. The cations are in one fixed quasi-random arrangement. Coordinations are Hoppe's effective ones, with their weighted bond lengths. The dopants' and vacancies' sites aren't searched again in the reversed state, so it can differ in energy. Uniform reversal is a climbing elastic band on which the rows of anions along c are held in step, as is the ions' net shift along a and b. The atoms are otherwise free. A barrier is its top over the starting state. That top wasn't tested for a second unstable direction, so a lower way may lie beside it. The polarisation is half the charge that a reversal moves along c, by Berry phases. Those phases, and the images' and the reversed state's energies, are at (¼, ¼, ¼). The steepest slope is the field along c at which the band's own path would run downhill throughout. Nothing is relaxed in a field, so it only estimates the intrinsic coercive field. Real films switch by nuclei and moving walls, at lower fields. The free path holds no atoms, and its barrier depends on the cell's size. It was searched with PET-MAD, on which its way between the saddles rests. The other methods have only the saddle that is highest in the main one.", "known_errors": ["The checks against measurements give mean differences, for r²SCAN+rVV10 unless another method is named. Our marks were set beforehand. A value's is in brackets, and changes between compositions or stresses have to be within 50% of their size, with 80% going the right way.", "The polarisation by the tetragonal route, against spontaneous ones inferred from Y-doped HfO2 films: 12% off on 3 values (mark 20%). This met our marks.", "That polarisation, against √3 times the remanent one of (111) HfO2 films with Ce, Y or Zr: 2.1 times as large on 5 values (mark 20%); the changes are 46% off; 2 of 2 go the right way. This missed our marks. A remanent value counts only the part of a film that is polar and switches.", "The steepest slope of a uniform reversal's energy against its polarisation, on the route where it's least, against the coercive fields along c of (111) HfO2 films with Ce, Y or Zr: 7.7 times as large on 5 values (mark 50%). This missed our marks. Films switch by nuclei and moving walls.", "Barriers have no measured values. Other dopants weren't checked, nor the effects of vacancies or strain.", "VASP's r²SCAN+rVV10 differs by 4% on 22 barriers (of 74 meV per formula unit on average).", "In undoped crystals, on 24 barriers (of 106 meV per formula unit on average), the differences from the RPA are 5% for r²SCAN+rVV10, 7% for r²SCAN, 5% for PBEsol, 9% for LDA and 12% for HSE06.", "The free path is searched twice, the second time harder, and the lower sound one is kept. ", "Our DFT code warns that the Berry phases' mesh is coarse, but 2×2×4 k-points changed 15 polarisations by 0.3% at most.", "Another quasi-random arrangement of the dopants changed 48 uniform barriers by 11% on average, and 37 meV per formula unit at most."], "doubts": ["Some of these results are doubtful; see the notes after them."], "starting_state": {"r²SCAN+rVV10": {"a_b_c_A": [5.257, 5.038, 5.072], "volume_per_cation_site_A3": 33.58, "by_element": {"Ta": {"coordination": 6.5, "bond_A": 2.065, "bader_charge_e": 2.94}, "Zr": {"coordination": 6.7, "bond_A": 2.148, "bader_charge_e": 2.68}, "O": {"coordination": 3.3, "bond_A": 2.136, "bader_charge_e": -1.34}, "N": {"coordination": 3.6, "bond_A": 2.106, "bader_charge_e": -1.62}}, "mean_anion_shifts_from_fluorite_A": {"tetragonal_along_a": 0.361, "polar_along_c": 0.286, "antipolar_along_c": 0.279}}, "gap_eV": {"r²SCAN+rVV10": 3.53, "HSE06": 4.47}}, "uniform_reversal": {"by the tetragonal structure": {"motion": "The threefold oxygens go back through their fluorite sites, and the same layers end polar.", "barrier_meV_per_formula_unit": {"r²SCAN+rVV10": 47.1, "r²SCAN": 45.0, "PBEsol": 48.6, "LDA": 47.0, "HSE06": 46.2}, "polarisation_uC_per_cm2": {"r²SCAN+rVV10": 53.9, "r²SCAN": 51.9, "PBEsol": 55.0, "LDA": 57.0}, "steepest_slope_as_a_field_there_and_back_MV_per_cm": {"r²SCAN+rVV10": [8.5, 12.0], "r²SCAN": [7.3, 11.7], "PBEsol": [9.5, 11.9], "LDA": [10.5, 12.5]}, "reversed_state's_energy_meV_per_formula_unit": {"r²SCAN+rVV10": 1.1, "r²SCAN": 1.0, "PBEsol": 0.9, "LDA": 1.0}, "r²SCAN+rVV10": {"tetragonal_minimum": "yes", "anions'_mean_travel_against_the_cations_A": 0.571, "effective_charge_of_an_anion_over_that_travel_e": -1.98, "images": {"charge_switched_uC_per_cm2": [0.0, 7.6, 15.2, 23.5, 34.0, 41.8, 52.1, 64.7, 77.5, 84.6, 92.3, 100.0, 107.9], "energy_meV_per_formula_unit": [0.0, 5.8, 18.6, 31.5, 38.1, 36.9, 34.8, 40.2, 47.4, 43.6, 29.0, 10.2, 1.1], "largest_force_left_eV_per_A": 0.05}}, "top": {"r²SCAN+rVV10": {"a_b_c_A": [5.239, 5.074, 5.079], "volume_per_cation_site_A3": 33.75, "by_element": {"Ta": {"coordination": 5.2, "bond_A": 2.003, "bader_charge_e": 2.89}, "Zr": {"coordination": 6.4, "bond_A": 2.141, "bader_charge_e": 2.69}, "O": {"coordination": 3.1, "bond_A": 2.125, "bader_charge_e": -1.34}, "N": {"coordination": 3.0, "bond_A": 2.062, "bader_charge_e": -1.62}}, "mean_anion_shifts_from_fluorite_A": {"tetragonal_along_a": 0.317, "polar_along_c": -0.116, "antipolar_along_c": -0.083}}, "gap_eV": {"r²SCAN+rVV10": 3.78, "HSE06": 4.75}}}, "with the layers changing roles": {"motion": "The spacer layers turn polar as the polar ones turn into spacers. Halfway is the Pbcn structure, or the tetragonal one where the antipolar shift vanishes.", "barrier_meV_per_formula_unit": {"r²SCAN+rVV10": 91.7, "r²SCAN": 64.5, "HSE06": 55.9}, "HSE06_along_the_band": {"about": "The r²SCAN+rVV10 top is image 7, where the start is 0. HSE06 was run on each inner image whose r²SCAN+rVV10 energy over the start is positive and exceeds 80% of HSE06's at that top, and its highest counts as its top. Its own path wasn't relaxed.", "energy_by_image_meV_per_formula_unit": {"2": 29.2, "3": 45.0, "4": 45.3, "5": 32.6, "6": 37.0, "7": 43.5, "8": 43.2, "9": 55.9, "10": 46.7, "11": 35.7}}, "another_way": "In r²SCAN+rVV10 this band keeps an antipolar shift halfway, as the Pbcn structure does. A second band to the same state, begun by the tetragonal structure, has a barrier of 61.6 meV per formula unit. So this route's other values aren't for the lowest way to that state.", "polarisation_uC_per_cm2": {"r²SCAN+rVV10": 55.4, "r²SCAN": 52.3, "PBEsol": 56.5, "LDA": 59.1}, "steepest_slope_as_a_field_there_and_back_MV_per_cm": {"r²SCAN+rVV10": [13.0, 8.6], "r²SCAN": [9.7, 6.3]}, "reversed_state's_energy_meV_per_formula_unit": {"r²SCAN+rVV10": 31.8, "r²SCAN": 30.5, "PBEsol": 35.4, "LDA": 36.4}, "no_field": "In PBEsol and LDA the band takes another way, or is too irregular for one.", "antipolar_shift_near_halfway_A": {"r²SCAN+rVV10": 0.32, "r²SCAN": 0.38, "PBEsol": -0.01, "LDA": 0.0}, "r²SCAN+rVV10": {"anions'_mean_travel_against_the_cations_A": 0.57, "effective_charge_of_an_anion_over_that_travel_e": -2.04, "images": {"charge_switched_uC_per_cm2": [0.0, 12.0, 24.4, 36.0, 46.3, 55.9, 56.1, 56.8, 56.2, 72.1, 85.9, 99.3, 110.8], "energy_meV_per_formula_unit": [0.0, 13.9, 45.2, 74.2, 89.3, 91.8, 91.8, 92.2, 92.0, 84.5, 61.4, 40.8, 31.8], "largest_force_left_eV_per_A": 0.07}}, "top": {"r²SCAN+rVV10": {"a_b_c_A": [5.576, 5.018, 5.146], "volume_per_cation_site_A3": 36.0, "by_element": {"Ta": {"coordination": 5.4, "bond_A": 1.997, "bader_charge_e": 2.91}, "Zr": {"coordination": 5.7, "bond_A": 2.097, "bader_charge_e": 2.69}, "O": {"coordination": 2.8, "bond_A": 2.087, "bader_charge_e": -1.34}, "N": {"coordination": 2.5, "bond_A": 2.007, "bader_charge_e": -1.62}}, "mean_anion_shifts_from_fluorite_A": {"tetragonal_along_a": 0.51, "polar_along_c": -0.003, "antipolar_along_c": 0.314}}, "gap_eV": {"r²SCAN+rVV10": 3.93, "HSE06": 4.85}}}, "across the cation planes": {"motion": "The threefold oxygens go on through a plane of cations, by the Pbcm structure. That moves charge the opposite way to the other two routes.", "barrier_meV_per_formula_unit": {"r²SCAN+rVV10": 120.1, "r²SCAN": 129.3, "PBEsol": 123.7, "LDA": 124.8, "HSE06": 147.4}, "polarisation_uC_per_cm2": {"r²SCAN+rVV10": 65.8, "r²SCAN": 67.2, "PBEsol": 65.4, "LDA": 65.5}, "steepest_slope_as_a_field_there_and_back_MV_per_cm": {"r²SCAN+rVV10": [14.0, 13.1], "r²SCAN": [14.6, 13.6], "PBEsol": [14.9, 14.2], "LDA": [15.8, 15.3]}, "reversed_state's_energy_meV_per_formula_unit": {"r²SCAN+rVV10": 10.3, "r²SCAN": 11.2, "PBEsol": 8.9, "LDA": 8.4}, "r²SCAN+rVV10": {"anions'_mean_travel_against_the_cations_A": 0.685, "effective_charge_of_an_anion_over_that_travel_e": -2.01, "images": {"charge_switched_uC_per_cm2": [0.0, 9.6, 21.1, 34.4, 49.2, 65.2, 82.5, 97.9, 110.8, 122.1, 131.5], "energy_meV_per_formula_unit": [0.0, 9.2, 36.9, 75.5, 108.1, 120.4, 108.5, 81.4, 48.1, 19.9, 10.3], "largest_force_left_eV_per_A": 0.04}}, "top": {"r²SCAN+rVV10": {"a_b_c_A": [5.275, 4.972, 5.033], "volume_per_cation_site_A3": 33.0, "by_element": {"Ta": {"coordination": 5.7, "bond_A": 2.016, "bader_charge_e": 2.9}, "Zr": {"coordination": 6.2, "bond_A": 2.134, "bader_charge_e": 2.66}, "O": {"coordination": 3.0, "bond_A": 2.105, "bader_charge_e": -1.33}, "N": {"coordination": 3.7, "bond_A": 2.087, "bader_charge_e": -1.61}}, "mean_anion_shifts_from_fluorite_A": {"tetragonal_along_a": 0.365, "polar_along_c": 0.618, "antipolar_along_c": 0.618}}, "gap_eV": {"r²SCAN+rVV10": 3.55, "HSE06": 4.46}}}}, "easiest_uniform_route": {"r²SCAN+rVV10": "by the tetragonal structure", "r²SCAN": "by the tetragonal structure", "HSE06": "by the tetragonal structure", "note": "r²SCAN+rVV10 counts the second band with the layers changing roles. The other methods have only the first bands."}, "lowest_free_path_found": {"search": "PET-MAD relaxed 14 paths, towards 3 reversed states. The one that was kept, by its r²SCAN+rVV10 top, began as the route by the tetragonal structure, taken as a moving front. It has 1 high summit in PET-MAD, of which r²SCAN+rVV10 refined 1. No path began from the second, lower band with the layers changing roles, which might have led to a lower one.", "barrier_meV_per_formula_unit": {"r²SCAN+rVV10": 41.3, "r²SCAN": 38.7, "PBEsol": 42.9, "LDA": 40.8, "HSE06": 40.4}, "r²SCAN+rVV10": {"barrier_eV_per_cell": 1.32, "barrier_over_the_lowest_uniform_one": 0.88, "rows_of_oxygen_at_the_top": {"under a fifth of the way": 0, "on their way": 7, "over four fifths of the way": 1}}, "top": {"r²SCAN+rVV10": {"a_b_c_A": [5.235, 5.073, 5.083], "volume_per_cation_site_A3": 33.75, "by_element": {"Ta": {"coordination": 5.4, "bond_A": 2.012, "bader_charge_e": 2.9}, "Zr": {"coordination": 6.4, "bond_A": 2.143, "bader_charge_e": 2.69}, "O": {"coordination": 3.1, "bond_A": 2.128, "bader_charge_e": -1.34}, "N": {"coordination": 3.1, "bond_A": 2.065, "bader_charge_e": -1.63}}, "mean_anion_shifts_from_fluorite_A": {"tetragonal_along_a": 0.316, "polar_along_c": -0.114, "antipolar_along_c": -0.083}}, "gap_eV": {"r²SCAN+rVV10": 3.82, "HSE06": 4.79}}}, "changes": {"from": "ZrO2, stress-free", "the barrier to uniform reversal by the tetragonal structure, in meV per formula unit": {"r²SCAN+rVV10": 4.9, "r²SCAN": 4.2, "PBEsol": 7.1, "LDA": 8.0, "HSE06": 5.1, "methods_agree_on_the_sign": "yes"}, "the barrier to uniform reversal with the layers changing roles, in meV per formula unit": {"r²SCAN+rVV10": -17.4, "r²SCAN": -14.7, "HSE06": -3.6, "methods_agree_on_the_sign": "yes among these, but there is no value in PBEsol and LDA", "note": "The other case's record lists a doubt on this."}, "the barrier to uniform reversal across the cation planes, in meV per formula unit": {"r²SCAN+rVV10": -9.0, "r²SCAN": -13.1, "PBEsol": -11.1, "LDA": -5.9, "HSE06": -16.4, "methods_agree_on_the_sign": "yes"}, "the barrier on the lowest free path found, in meV per formula unit": {"r²SCAN+rVV10": -0.9, "r²SCAN": -2.1, "PBEsol": 1.3, "LDA": 2.5, "HSE06": -0.5, "methods_agree_on_the_sign": "no", "note": "The two paths differ in kind, as only one has its rows in step at its top."}, "the polarisation that reverses by the tetragonal structure, in μC/cm²": {"r²SCAN+rVV10": 0.2, "r²SCAN": 0.2, "PBEsol": 0.5, "LDA": 0.6, "methods_agree_on_the_sign": "too close to tell"}, "the polarisation that reverses across the cation planes, in μC/cm²": {"r²SCAN+rVV10": -0.7, "r²SCAN": -0.6, "PBEsol": -0.8, "LDA": -0.6, "methods_agree_on_the_sign": "yes"}}, "r²SCAN+rVV10_structure_at_the_top_by_the_tetragonal_structure": {"cell_A": [[10.479, 0.0, 0.0], [0.0, 10.148, 0.0], [0.0, 0.0, 10.158]], "fractional_positions": {"Ta": "0.9950 0.0062 0.0333; 0.2559 0.5084 0.2829; 0.4888 0.5150 0.5299; 0.5055 0.7376 0.7730", "Zr": "0.9951 0.0072 0.5249; 0.0016 0.2401 0.2672; 0.0056 0.2472 0.7767; 0.9950 0.4978 0.0251; 0.9903 0.5036 0.5273; 0.0008 0.7498 0.2753; 0.0080 0.7516 0.7801; 0.2606 0.0043 0.2773; 0.2547 0.0011 0.7722; 0.2511 0.2512 0.0297; 0.2488 0.2511 0.5281; 0.2512 0.5049 0.7761; 0.2480 0.7442 0.0247; 0.2432 0.7440 0.5230; 0.4947 0.9996 0.0242; 0.4917 0.0010 0.5290; 0.5071 0.2483 0.2801; 0.5032 0.2565 0.7740; 0.5016 0.5078 0.0202; 0.5070 0.7394 0.2798; 0.7544 0.0003 0.2742; 0.7540 0.0099 0.7782; 0.7359 0.2424 0.0282; 0.7436 0.2461 0.5246; 0.7614 0.4979 0.2736; 0.7577 0.5122 0.7780; 0.7399 0.7480 0.0260; 0.7507 0.7517 0.5279", "O": "0.1454 0.1097 0.1427; 0.1057 0.1224 0.3963; 0.1466 0.1216 0.6497; 0.0936 0.1081 0.9007; 0.0907 0.3563 0.1271; 0.1716 0.3721 0.3803; 0.0898 0.3642 0.6291; 0.1601 0.3563 0.8807; 0.1549 0.6143 0.1568; 0.1014 0.6180 0.3980; 0.1421 0.6192 0.6509; 0.1058 0.6168 0.9038; 0.0832 0.8596 0.1178; 0.1588 0.8618 0.3716; 0.0863 0.8642 0.6280; 0.1698 0.8519 0.8705; 0.3959 0.1346 0.1523; 0.3544 0.1293 0.4048; 0.3965 0.1332 0.6536; 0.3463 0.1198 0.9056; 0.3378 0.3895 0.1558; 0.4179 0.3788 0.4048; 0.3431 0.3848 0.6450; 0.4029 0.3749 0.9020; 0.3993 0.6371 0.1394; 0.3553 0.6280 0.8953; 0.3347 0.8934 0.1225; 0.4116 0.8861 0.3777; 0.3332 0.8957 0.6197; 0.4183 0.8759 0.8722; 0.6402 0.1136 0.1512; 0.6025 0.1123 0.4015; 0.6440 0.1230 0.6521; 0.5960 0.1287 0.9022; 0.5866 0.3608 0.1289; 0.6721 0.3476 0.3670; 0.5818 0.3693 0.6204; 0.6590 0.3693 0.8778; 0.6491 0.6155 0.1487; 0.6013 0.5999 0.3974; 0.6436 0.6168 0.6368; 0.5874 0.8616 0.1374; 0.6583 0.8551 0.3857; 0.5877 0.8613 0.6449; 0.6638 0.8843 0.8987; 0.8530 0.1295 0.3963; 0.8970 0.1377 0.6422; 0.8486 0.1486 0.8870; 0.8399 0.3841 0.1234; 0.9190 0.3885 0.3742; 0.8327 0.3947 0.6223; 0.9149 0.4014 0.8681; 0.9021 0.6227 0.1520; 0.8517 0.6313 0.3995; 0.8958 0.6366 0.6508; 0.8586 0.6436 0.8999; 0.8448 0.8734 0.1428; 0.9066 0.8823 0.3915; 0.8388 0.8903 0.6400; 0.9184 0.9017 0.8891", "N": "0.3549 0.6201 0.3954; 0.3988 0.6357 0.6482; 0.6052 0.6288 0.8887; 0.8931 0.1206 0.1400"}}, "notes_on_the_results": {"doubts": ["In PBEsol the band with the layers changing roles settled on another way than in r²SCAN+rVV10, so its top (65.2 meV per formula unit) isn't counted as this route's barrier.", "In LDA the band with the layers changing roles settled on another way than in r²SCAN+rVV10, so its top (66.6 meV per formula unit) isn't counted as this route's barrier.", "In r²SCAN+rVV10 the band with the layers changing roles turns sharply at its highest image, which thus wasn't climbing when the band ended. So that barrier is only that image's height, and may be no saddle's."]}, "run_times": ["tighter r²SCAN+rVV10 relaxations of the phases in our DFT code, 12 runs (96 atoms): 85 to 201 s each on 8 vCPUs (AMD EPYC, Intel Xeon).", "one route's r²SCAN+rVV10 relaxations and elastic bands in our DFT code, with starts and steps from PET-MAD, 4 runs (96 atoms): 614 to 2,268 s each on 8 vCPUs (AMD EPYC, Intel Xeon).", "a search for paths with PET-MAD, and its r²SCAN+rVV10 saddles in our DFT code, 2 runs (96 atoms): 1,157 to 1,562 s each on 16 vCPUs (AMD EPYC, Intel Xeon).", "r²SCAN+rVV10 single points in our DFT code, with a search for lower electronic states and Bader charges (96 atoms): 1,327 s on 8 vCPUs (AMD EPYC).", "the phases, bands and saddle relaxed again in r²SCAN, in our DFT code, with steps from PET-MAD (96 atoms): 5,193 s on 8 vCPUs (Intel Xeon).", "tighter r²SCAN relaxations of the phases in our DFT code (96 atoms): 618 s on 8 vCPUs (Intel Xeon).", "r²SCAN single points in our DFT code, with a search for lower electronic states (96 atoms): 678 s on 8 vCPUs (AMD EPYC 9755).", "the phases, bands and saddle relaxed again in PBEsol, in our DFT code, with steps from PET-MAD (96 atoms): 2,933 s on 8 vCPUs (Intel Xeon).", "tighter PBEsol relaxations of the phases in our DFT code (96 atoms): 228 s on 8 vCPUs (Intel Xeon).", "PBEsol single points in our DFT code, with a search for lower electronic states (96 atoms): 258 s on 8 vCPUs (Intel Xeon).", "the phases, bands and saddle relaxed again in LDA, in our DFT code, with steps from PET-MAD (96 atoms): 2,811 s on 8 vCPUs (Intel Xeon).", "tighter LDA relaxations of the phases in our DFT code (96 atoms): 229 s on 8 vCPUs (Intel Xeon).", "LDA single points in our DFT code, with a search for lower electronic states (96 atoms): 325 s on 8 vCPUs (Intel Xeon).", "HSE06 single points in our DFT code, with a search for lower electronic states, 2 runs (96 atoms): 59 to 79 s each on one H100.", "r²SCAN+rVV10 single points in our DFT code, with a search for lower electronic states and Berry phases (96 atoms): 4,907 s on 8 vCPUs (Intel Xeon).", "r²SCAN single points in our DFT code, with a search for lower electronic states and Berry phases (96 atoms): 1,959 s on 8 vCPUs (AMD EPYC 9755).", "PBEsol single points in our DFT code, with a search for lower electronic states and Berry phases (96 atoms): 735 s on 8 vCPUs (Intel Xeon).", "LDA single points in our DFT code, with a search for lower electronic states and Berry phases (96 atoms): 1,220 s on 8 vCPUs (Intel Xeon).", "r²SCAN+rVV10 single points in our DFT code, with a search for lower electronic states, 3 runs (96 atoms): 291 to 476 s each on 8 vCPUs (Intel Xeon)."]}